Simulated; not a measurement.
{"formula": "Rb2Cu3NiF12", "space_group": "C2", "property": "relaxed structure and formation energy", "method": {"name": "r²SCAN+U (U = 3 eV on Cu and 2.4 eV on Ni)", "program": "dft", "known_error": "On oxides, oxysalts and halides of mono- and divalent Cu in our tests, each left out of the fit of its elements' energies, it missed measured formation enthalpies by 0.02 eV per atom on average. Its competing phases and elements may have used any of our builds. Put on one zero, their energies agreed within 0.13 meV per atom in nine of ten, but about one magnetic run in fifty ended in another state."}, "notes": ["A learned potential took the relaxation's first steps, and DFT finished it. No distortion of lower symmetry was looked for, except any that an order of spins or orbitals brings, so the crystal may be unstable against one.", "The hull is built from a list of measured and predicted phases of these elements, in the same method. Most of those were relaxed by a learned potential and then loosely by DFT, which in a few left the potential's cell as it was.", "The energies of the metals with a U, and of O₂, F₂ and Cl₂, each have a shift that is fitted to measured formation enthalpies.", "In our tests on fluorides of Cr and Co, the method favoured the metal's higher valence by about 0.2 eV per metal atom, which bears on the energy above the hull.", "A label such as Cu1 counts that element's sites, in the structure's order.", "The crystal's structure is within 0.1 Å of space group C2/m.", "The formation energy is relative to bcc Rb, Cu's fitted energy, Ni's fitted energy and F₂'s fitted energy.", "Its gap is called direct or indirect in the zone of the magnetic cell, which is twice as large as the crystal's primitive cell and folds its bands.", "In our tests on five chlorides and bromides, the gap in r²SCAN with a U was up to 1.5 eV too narrow. We have tested no fluoride, whose gap may be several eV too narrow.", "r²SCAN+U can choose the wrong magnetic order, or give one to a crystal that really has none.", "Where Cu is beyond divalent, the gap and the moments can be false: r²SCAN with a U gave both to LaCuO₃, whose films are paramagnetic metals (Wang et al., arXiv:2504.07369, 2025).", "With a U, an order of the d orbitals can distort a crystal far more than it really does."], "caution": "Some of these results are doubtful; see the notes after them.", "structure": {"cell": {"a": 12.295, "b": 7.203, "c": 7.051, "beta": 123.99}, "sites": [["Rb", "4c", 0.1286, 0, 0.88], ["Cu", "2a", 0, 0.501, 0], ["Cu", "4c", 0.2495, 0.25, 0.5008], ["Ni", "2b", 0, 0.4987, 0.5], ["F", "4c", 0.0759, 0.5003, 0.8325], ["F", "4c", 0.1241, 0.2847, 0.1875], ["F", "4c", 0.1242, 0.7164, 0.1854], ["F", "4c", 0.1268, 0.2948, 0.5759], ["F", "4c", 0.1271, 0.6979, 0.5698], ["F", "4c", 0.1935, 0.9993, 0.4602]], "relaxed_in": "r²SCAN+U (U = 3 eV on Cu and 2.4 eV on Ni)", "before_relaxation": {"source": "a calculated one from the Alexandria database", "space_group": "R-3m", "cell": {"a": 7.306, "c": 17.475}, "sites": [["Rb", "6c", 0, 0, 0.374], ["Cu", "9d", 0.5, 0, 0.5], ["Ni", "3a", 0, 0, 0], ["F", "18h", 0.1318, 0.8682, 0.1886], ["F", "18h", 0.1368, 0.8632, 0.9409]]}}, "values": {"formation_energy_eV_per_atom": -2.15, "energy_above_hull_meV_per_atom": 0, "band_gap_eV": 0.88, "gap_is_direct": true, "least_direct_gap_eV": 0.88, "density_g_per_cm3": 4.16, "volume_Å3_per_atom": 14.38, "magnetic_order": "antiferromagnetic", "kind_of_order_is_decided_in_this_method": false, "net_moment_μB_per_formula_unit": 0.0, "dimensions_of_bonding": 3, "is_polar": false, "nearest_neighbours_Å": {"Cu–F": 1.87, "Ni–F": 1.97, "Rb–F": 2.99}, "neighbours": {"Rb": "18 F at 2.99 to 3.70 Å", "Cu1": "6 F (2 at 1.87, 2 at 2.05 and 2 at 2.06 Å) [CuF₆ octahedron, uneven bonds, angles 82 to 98°]", "Cu2": "6 F at 1.87 to 1.90 Å [CuF₆ octahedron, angles 86 to 95°]", "Ni": "6 F (2 at 1.97, 2 at 1.98 and 2 at 1.99 Å) [NiF₆ octahedron, angles 85 to 96°]", "F1, F4 and F5": "1 Cu at 1.87 to 1.89 Å, 1 Ni at 1.97 to 1.99 Å (Cu–F–Ni 133 to 136°) and 1 Rb at 3.01 to 3.08 Å", "F2 and F3": "2 Cu at 1.87 to 2.06 Å (133° apart) and 2 Rb (1 at 2.99 to 3.01 and 1 at 3.53 Å)", "F6": "2 Cu at 1.89 and 1.90 Å (144° apart) and 2 Rb at 3.29 and 3.47 Å"}, "shortest_distances_of_other_pairs_Å": {"Cu–Ni": 3.53, "Cu–Cu": 3.6}, "lowest_mixture_of_other_formulas": [{"formula": "CuF2", "space_group": "P2_1/c", "share_of_atoms": 0.5, "formation_energy_eV_per_atom": -1.878, "structure_is_from": "the Materials Project"}, {"formula": "Rb2NiF6", "space_group": "Fm-3m", "share_of_atoms": 0.5, "formation_energy_eV_per_atom": -2.417, "structure_is_from": "the Materials Project"}], "energy_above_that_mixture_meV_per_atom": -2}, "notes_on_the_results": {"notes": ["The crystal's relaxation began in space group R-3m with 18 atoms in the primitive cell, and didn't keep that symmetry.", "Through its 6 F, each Cu shares corners with 4 Cu (Cu–F–Cu 133 to 144°) and 2 Ni. Through its 6 F, Ni shares corners with 6 Cu. That count leaves out Rb.", "No other structure of this formula was found to lie lower.", "The magnetic order is undecided, since the runs disagree on how the lowest states rank.", "Against the structure on which the magnetic orders were first compared, the lowest one's relaxation shifts atoms by up to 0.20 Å.", "Occupations of the d shells' natural orbitals, out of 1 for each spin, with U = 3 eV on Cu and 2.4 eV on Ni: Cu2, majority 0.99 × 4, 0.98 and minority 0.99 × 3, 0.47, 0.40; Cu1, majority 1.00, 0.99 × 3, 0.98 and minority 1.00, 0.99 × 2, 0.96, 0.21; Ni, majority 1.00 × 3, 0.98 × 2 and minority 1.00, 0.99 × 2, 0.11 × 2.", "The electrons with a U may settle in several states, and this is the lowest that a search found in this cell. The orbitals with a U have less symmetry than the starting structure, and the atoms were free to follow."]}, "run_times": {"relaxation_and_ground_state": ["The learned potential PET-OMat, first guess at the structure, which DFT may not use (18 atoms): 11 s on 4 vCPUs (AMD EPYC).", "r²SCAN+U single point, 10 runs: from 12 s (18 atoms, 4×4×4 k-mesh, light settings) to 82 s (18 atoms, 48 k-points, spin-polarised) on 4 vCPUs (Intel Xeon), summing to 6.9 min.", "r²SCAN+U single point, 14 runs (spin-polarised): from 12 s (18 atoms, 4×4×4 k-mesh, light settings) to 1.9 min (36 atoms, 108 k-points) on 16 vCPUs, summing to 9.2 min.", "r²SCAN+U search for the lowest filling of the orbitals, 3 runs (spin-polarised, light settings): from 75 s (36 atoms, 4 k-points) to 8.6 min (18 atoms, 2×2×2 k-mesh) on 4 vCPUs (Intel Xeon), summing to 12 min.", "r²SCAN+U relaxation, 6 runs (spin-polarised): from 35 s (18 atoms, 175 k-points, 5 steps) to 6.4 min (36 atoms, 72 k-points, 10 steps) on 16 vCPUs (Intel Xeon), summing to 18 min.", "r²SCAN+U single point, 3 runs (18 atoms, 48 k-points, spin-polarised): 3.8 to 5.7 min each on 4 vCPUs (Intel Xeon), summing to 15 min.", "r²SCAN+U single point with band energies, 2 runs (36 atoms, 108 k-points, spin-polarised): 2.5 min (bands at 36 k-points) and 4.6 min (bands at 98 k-points) on 16 vCPUs (Intel Xeon).", "Together these used 11 vCPU-hours."]}}